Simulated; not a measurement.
{"formula": "NaSc(HPO4)2", "space_group": "Cc", "property": "relaxed structure and formation energy", "method": {"name": "r²SCAN", "program": "dft", "known_error": "On oxides and halides in our tests, it missed measured formation enthalpies by 0.07 eV per atom and volumes by 1% on average. Its competing phases and elements may have used any of our builds. Put on one zero, their energies agreed within 0.13 meV per atom in nine of ten, but about one magnetic run in fifty ended in another state."}, "notes": ["The hull is built from a list of measured and predicted phases of these elements, in the same method. Most of those were relaxed by a learned potential and then loosely by DFT, which in a few left the potential's cell as it was.", "In our tests the cohesive energies of 22 transition metals missed by 0.4 eV per atom on average, and a compound carries its elements' errors in proportion.", "A label such as Na1 counts that element's sites, in the structure's order.", "Our list of phases has no other structure of this formula, so none was compared.", "The gap in r²SCAN is typically 20 to 30% too narrow, by our tests."], "values": {"formation_energy_eV_per_atom": -2.455, "energy_above_hull_meV_per_atom": 0, "cohesive_energy_eV_per_atom": 5.26, "band_gap_eV": 5.59, "gap_is_direct": false, "least_direct_gap_eV": 5.62, "density_g_per_cm3": 2.66, "volume_Å3_per_atom": 11.59, "magnetic_order": "none", "dimensions_of_bonding": 3, "is_polar": true, "nearest_neighbours_Å": {"H–O": 0.97, "P–O": 1.51, "Sc–O": 2.0, "Na–O": 2.33}, "neighbours": {"Na1": "7 O (5 at 2.35 to 2.60 and 2 at 3.00 to 3.06 Å) [1 more O at 3.28 Å]", "Na2": "6 O at 2.33 to 2.72 Å [1 more O at 3.11 Å]", "Sc1 and Sc2": "6 O at 2.00 to 2.13 Å [ScO₆ octahedron, angles 83 to 96°]", "H1": "1 O at 0.97 Å, facing 1 O at 2.22 Å (O–H···O 167°)", "H2": "1 O at 0.99 Å, facing 1 O at 1.73 Å (O–H···O 168°)", "H3 and H4": "1 O at 0.98 to 0.99 Å, facing 1 O at 1.75 to 1.78 Å (O–H···O 159 to 173°)", "P1, P2, P3 and P4": "4 O at 1.51 to 1.59 Å", "O1, O3 and O9": "1 P at 1.52 to 1.53 Å and 1 Sc at 2.08 to 2.12 Å (P–O–Sc 136 to 149°)", "O2, O6, O8, O10, O12, O14 and O16": "1 P at 1.52 to 1.53 Å, 1 Sc at 2.07 to 2.12 Å and 1 Na at 2.33 to 2.53 Å", "O4": "1 P at 1.53 Å, 1 Sc at 2.13 Å (P–O–Sc 140°) and 2 Na at 2.60 and 2.72 Å", "O5": "1 H at 0.97 Å, 1 P at 1.58 Å and 1 Na at 3.00 Å", "O7": "1 H at 0.98 Å and 1 P at 1.58 Å", "O11 and O15": "1 H at 0.99 Å, 1 P at 1.59 Å and 1 Na at 2.35 to 2.45 Å", "O13": "1 P at 1.51 Å, 1 Sc at 2.00 Å (P–O–Sc 170°) and 1 Na at 3.06 Å"}, "shortest_distances_of_other_pairs_Å": {"Na–P": 2.96, "Na–Sc": 3.32}, "lowest_mixture_of_other_formulas": [{"formula": "NaScP2O7", "space_group": "P2_1/c", "share_of_atoms": 0.786, "formation_energy_eV_per_atom": -2.84, "structure_is_from": "the Materials Project"}, {"formula": "H2O", "space_group": "Cmc2_1", "share_of_atoms": 0.214, "formation_energy_eV_per_atom": -1.045, "structure_is_from": "the Materials Project"}], "energy_above_that_mixture_meV_per_atom": 0}, "measured": ["Measured at an unlisted temperature: a = 10.445 Å, b = 16.371 Å, c = 9.055 Å and β = 122.42° (Zeitschrift für Kristallographie - New Crystal Structures 219, 343, 2004; COD 8100224). The relaxed volume is 0.7% smaller. In the measured cell, the relaxed fractional coordinates put every atom but H within 0.19 Å of its measured place, and every H within 0.41 Å. A measured place of H is often rough, above all where it was found with X-rays, which hardly see H and put it too near the atom that it is bonded to.", "Measured: volume 11.67 Å³/atom (293 K, diffraction)."], "structure": {"cell": {"a": 10.41, "b": 16.367, "c": 9.067, "beta": 122.83}, "sites": [["Na", "4a", 0, 0.1726, 0], ["Na", "4a", 0.0625, 0.311, 0.5822], ["Sc", "4a", 0.4321, 0.1118, 0.3296], ["Sc", "4a", 0.4593, 0.3645, 0.8644], ["H", "4a", 0.2472, 0.0615, 0.9674], ["H", "4a", 0.2437, 0.384, 0.1572], ["H", "4a", 0.3259, 0.4915, 0.4528], ["H", "4a", 0.3732, 0.0783, 0.7653], ["P", "4a", 0.1182, 0.0018, 0.7166], ["P", "4a", 0.139, 0.4838, 0.6911], ["P", "4a", 0.2646, 0.2749, 0.0404], ["P", "4a", 0.3352, 0.1904, 0.6165], ["O", "4a", 0.0022, 0.0411, 0.5411], ["O", "4a", 0.0504, 0.0766, 0.2363], ["O", "4a", 0.0979, 0.4543, 0.0461], ["O", "4a", 0.0972, 0.2939, 0.9], ["O", "4a", 0.1462, 0.0663, 0.8612], ["O", "4a", 0.1656, 0.1915, 0.5489], ["O", "4a", 0.2292, 0.4646, 0.3658], ["O", "4a", 0.2449, 0.4163, 0.702], ["O", "4a", 0.2724, 0.0144, 0.2377], ["O", "4a", 0.2815, 0.1898, 0.1179], ["O", "4a", 0.3154, 0.6626, 0.6978], ["O", "4a", 0.3676, 0.2859, 0.9711], ["O", "4a", 0.362, 0.1594, 0.478], ["O", "4a", 0.4089, 0.2739, 0.68], ["O", "4a", 0.4204, 0.1328, 0.7847], ["O", "4a", 0.4959, 0.0559, 0.1678]], "relaxed_in": "r²SCAN", "before_relaxation": {"source": "a measured one from the Crystallography Open Database", "space_group": "Cc", "cell": {"a": 10.445, "b": 16.371, "c": 9.055, "beta": 122.42}, "sites": [["Na", "4a", 0, 0.1678, 0], ["Na", "4a", 0.0666, 0.3097, 0.5854], ["Sc", "4a", 0.4329, 0.1126, 0.3307], ["Sc", "4a", 0.4626, 0.3667, 0.8687], ["H", "4a", 0.2347, 0.0621, 0.9486], ["H", "4a", 0.2776, 0.3802, 0.1656], ["H", "4a", 0.3038, 0.4723, 0.4232], ["H", "4a", 0.3706, 0.0918, 0.7631], ["P", "4a", 0.1213, 0.002, 0.7203], ["P", "4a", 0.1377, 0.4845, 0.6899], ["P", "4a", 0.2674, 0.2752, 0.043], ["P", "4a", 0.3357, 0.1923, 0.6163], ["O", "4a", 0.0158, 0.043, 0.5473], ["O", "4a", 0.0499, 0.0753, 0.236], ["O", "4a", 0.0994, 0.4589, 0.038], ["O", "4a", 0.1017, 0.2944, 0.9054], ["O", "4a", 0.1462, 0.0643, 0.8661], ["O", "4a", 0.166, 0.1928, 0.5418], ["O", "4a", 0.2171, 0.4565, 0.3539], ["O", "4a", 0.2489, 0.4192, 0.7067], ["O", "4a", 0.276, 0.0164, 0.2462], ["O", "4a", 0.2856, 0.1899, 0.1187], ["O", "4a", 0.3187, 0.6643, 0.7026], ["O", "4a", 0.3698, 0.2879, 0.9745], ["O", "4a", 0.3708, 0.1603, 0.4861], ["O", "4a", 0.405, 0.2762, 0.6798], ["O", "4a", 0.4158, 0.1355, 0.7857], ["O", "4a", 0.4995, 0.0569, 0.1718]]}}, "notes_on_the_results": {"notes": ["DFT reaches this structure both by itself and after a learned potential has taken the relaxation's first steps. No distortion of lower symmetry was looked for, except any that an order of spins or orbitals brings, so the crystal may be unstable against one.", "Through its 7 O, Na1 shares edges with 2 Sc and 2 P, and corners with 1 Na, 1 Sc and 3 P. Through its 6 O, Na2 shares edges with 2 Sc and 1 P, and corners with 1 Na (Na–O–Na 126°), 1 Sc and 4 P. Through its 6 O, each Sc shares edges with 2 Na, and corners with 1 Na and 6 P. Through its 4 O, each P shares an edge with 0 to 1 Na, and corners with 0 to 3 Na and 3 Sc.", "The formation energy is relative to bcc Na, hcp Sc (ferromagnetic in r²SCAN, unlike the real metal; the moments lower that metal by about 40 meV per Sc atom), H₂ molecules, black P (measured enthalpies usually start from red P or else from white P, which lies higher) and O₂ molecules.", "The relaxed crystal is itself among the listed phases, one from the Materials Project, and the Materials Project or the COD lists a sample in its space group.", "No moments survive from a start with parallel spins.", "The band gap is indirect, from the zone-boundary point k = (0, 1, 0) to Γ. The least direct gap lies at a point near k = (0, 0.34, 0). Here k is in the reciprocal axes of the conventional cell."]}, "run_times": {"relaxation_and_ground_state": ["The learned potential PET-MAD, first guess at the structure, which DFT may not use (56 atoms): 32 s on 4 vCPUs (AMD EPYC).", "r²SCAN single point, 3 runs (56 atoms): from 24 s (16 k-points, spin-polarised) to 32 s (4×4×4 k-mesh) on 16 vCPUs (AMD EPYC), summing to 80 s.", "r²SCAN relaxation, 2 runs (56 atoms): 24 s (12 k-points, 9 steps) and 31 s (16 k-points, 7 steps) on 16 vCPUs (AMD EPYC).", "r²SCAN single point with band energies, 2 runs (56 atoms, 16 k-points): 38 s (bands at 31 k-points) and 53 s (bands at 60 k-points) on 16 vCPUs (AMD EPYC).", "Together these used 62 vCPU-minutes."]}}